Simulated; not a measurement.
{"formula": "CeOsSi3", "space_group": "I4mm", "property": "magnetic moments under pressure", "method": {"name": "r²SCAN, from cells of slightly less and more volume with the shape and atoms relaxed, at 0 K", "program": "dft", "known_error": "In our tests of r²SCAN on three strongly magnetic metals, the net moment's fall with pressure was within 12% of the measured one in two of them, but three times too small in YFe₂, and in 29 crystals whose d ln m/d ln V was 1 or more, another meta-GGA found no magnetic order in half, and typically differed by a factor of two in the rest."}, "notes": ["The values leave out spin–orbit coupling.", "The remaining notes are on the crystal's structure and ground state.", "r²SCAN leaves the 4f electron of trivalent Ce at the Fermi level, which can make an insulator a metal. A partly filled 4f shell has several states in r²SCAN, and a calculation can end in one that is up to 0.1 eV per atom above the lowest.", "r²SCAN can give a metal moments that are too large, or that the real one lacks, and can choose the wrong order."], "caution": "The crystal's structure or ground state is in some doubt; see the notes after the results.", "values": {"log_moment_slope_with_log_volume": 2.96, "hydrostatic_bulk_modulus_GPa": 120}, "structure": {"cell": {"a": 4.211, "c": 9.985}, "sites": [["Ce", "2a", 0, 0, 0], ["Os", "2a", 0, 0, 0.3391], ["Si", "2a", 0, 0, 0.5734], ["Si", "4b", 0, 0.5, 0.2314]], "relaxed_in": "r²SCAN", "starting_structure": "a calculated one from the Materials Project"}, "ground_state": {"method": "r²SCAN", "program": "dft", "energy_above_hull_meV_per_atom": 0, "magnetic_order": "antiferromagnetic", "kind_of_order_is_decided_in_this_method": false}, "notes_on_the_results": {"notes": ["With 2% less and more volume (steps of 0.02 in ln V), and the shape and atoms relaxed, in the same magnetic order, the pressure changes by +2.51 and −2.31 GPa, which is a bulk modulus of 120 GPa. Each 1% of volume changes a by 0.38% and c by 0.24%.", "The integral of the spin density's size, which is 0.16 μB per atom, changes by −6.21% when squeezed and by +5.63% when stretched, so d ln m/d ln V is 2.96.", "The remaining notes are on the crystal's structure and ground state.", "The magnetic order is undecided, since the lowest states are too close to rank with confidence."]}, "run_times": {"this_property": ["r²SCAN relaxation in a fixed cell, 5 runs (10 atoms, 486 k-points, spin-polarised): from 92 s (3 steps) to 2.6 min (2 steps) on 16 vCPUs, summing to 11 min."]}}